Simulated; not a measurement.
{"formula": "WO3", "space_group": "P2_1/c", "property": "a dopant's or impurity's charge states, levels and formation energy", "of": {"defect": "Fe on W's site"}, "series": ["Guests on W's site in WO3 (P2_1/c)", "Fe on W's site in different crystals"], "results": {"r²SCAN": {"method": {"name": "r²SCAN supercell at one k-point, searched from several starting structures in PBEsol, corrected for its size, and set against HSE06's band edges", "program": "VASP 6.6.1 for the supercells and the alignment of the band edges, and our DFT code for the host's permittivities, gap in HSE06 and competing phases, with our own scripts for the search, the relaxations and the size correction", "known_error": "As it's run here, against 45 measured levels of 3d metals on a site (19 in Si or Ge), this method was 0.21 eV off on average, or 17% of the gap (101% at worst), and mostly too high, where guessing mid-gap is 24% off. Any that it didn't find in the gap (8) count as at its edge. That missed our pass mark, since it often mistook the change from one guest to another. As it's run here, 30 levels of 3d metals were 0.19 eV from measured ones on average, or 22% of their mean depth, and mostly too high. Any that it didn't find in the gap (1) count as at its edge. The tests of the method as it's run here weren't blind: the calculation, and our rules for which values count, were refined after results on those cases had been seen, though nothing was fitted to them. With earlier builds and no larger supercell, a blind test passed our mark on 28 levels of Ti to Cu, nearly all in tetrahedral semiconductors, whose depths were 0.18 eV from measured ones on average (21% of the mean depth), though both in gaps of over 3.5 eV were 0.8 eV too high. Formation energies were checked only for 8 interstitial 3d metals in Si, and were 0.43 eV (16%) from measured ones on average, and mostly too low.", "formation_energies": "They are VASP's, and aren't shifted to our DFT code's, since no repeat in that code gave one. Only one of the host's elements is set by our DFT code's formation energy of the host. VASP's PAW files here are lighter, and on 247 binary compounds such files' formation energies differed from our DFT code's by 2% on average, but by up to 0.6 eV an ion in oxides."}, "values": {"stable_charges": null, "transition_levels": null, "formation_energy_with_fermi_level_at_valence_band_top_eV": null, "formation_energy_with_fermi_level_in_mid_gap_eV": null}}, "HSE06": {"method": {"name": "HSE06 supercell at one k-point, with the atoms relaxed from where r²SCAN left them after a search in PBEsol, and also from where the other hybrid did, and corrected for its size", "program": "Our DFT code, after the semilocal runs in VASP 6.6.1, with our own scripts for the search, the relaxations and the size correction", "known_error": "As it's run here, against 45 measured levels of 3d metals on a site (19 in Si or Ge), this method was 0.18 eV off on average, or 16% of the gap (101% at worst), where guessing mid-gap is 24% off. Any that it didn't find in the gap (7) count as at its edge. That missed our pass mark, since it often mistook the change from one guest to another. As it's run here, 30 levels of 3d metals were 0.18 eV from measured ones on average, or 21% of their mean depth. Any that it didn't find in the gap (5) count as at its edge. The tests of the method as it's run here weren't blind: the calculation, and our rules for which values count, were refined after results on those cases had been seen, though nothing was fitted to them."}, "values": {"stable_charges": null, "transition_levels": null}}, "DD-RSH-CAM": {"method": {"name": "DD-RSH-CAM supercell at one k-point, with the atoms relaxed from where r²SCAN left them after a search in PBEsol, and also from where the other hybrid did, and corrected for its size", "program": "Our DFT code, after the semilocal runs in VASP 6.6.1, with our own scripts for the search, the relaxations and the size correction", "known_error": "As it's run here, against 42 measured levels of 3d metals on a site (19 in Si or Ge), this method was 0.23 eV off on average, or 19% of the gap (89% at worst), where guessing mid-gap is 24% off. Any that it didn't find in the gap (7) count as at its edge. That missed our pass mark, since it often mistook the change from one guest to another. It gave no value for 3 more. As it's run here, 27 levels of 3d metals were 0.44 eV from measured ones on average, or 51% of their mean depth. We count that as a miss. Any that it didn't find in the gap (7) count as at its edge. It gave no value for 3 more, which may be the harder ones. The tests of the method as it's run here weren't blind: the calculation, and our rules for which values count, were refined after results on those cases had been seen, though nothing was fitted to them."}, "values": {"stable_charges": null, "transition_levels": null}}}, "explaining_quantities": {"about": "These are for the first supercell, and the charges that came out stable, except those whose energy is only an estimate. Each functional relaxes from the last one's structure, and stops once it's predicted to gain under 8 meV more (16 in r²SCAN, after its first step), so distances may be a few hundredths of an Å off its own minimum, or still the last one's. One k-point can split bonds that should be equal, by as much as 6% for a soft centre in a narrow gap, and so a splitting of that size doesn't show a real distortion. A guest's move off its site may be false too. Orbitals are Kohn–Sham ones at the supercell's one k-point, which misses the band edges, and count from that functional's own valence-band top with no correction for the cell's charge, so they aren't transition levels. The nearest atoms needn't all be bonded.", "host_band_edges_on_r²SCAN's_structure_with_the_mean_potentials_aligned": {"r²SCAN": {"valence_band_top_eV": 0.0, "conduction_band_bottom_eV": 2.1}, "HSE06": {"valence_band_top_eV": -0.67, "conduction_band_bottom_eV": 2.43}}, "r²SCAN": {"moments_and_shares": "within VASP's atomic spheres", "nearest_atoms_of_the_replaced_atom_Å": {"O": [1.76, 1.81, 1.82, 1.99, 2.02, 2.18]}, "by_charge": {"+2": {"is_settled": false, "nearest_atoms_Å": {"O": [1.67, 1.76, 1.77, 1.97, 1.97, 2.0]}, "guest_off_its_site_Å": 0.64, "largest_move_of_a_host_atom_Å": 1.15, "the_cell's_moment_μB": 2, "moment_on_the_guest_μB": 2.38, "highest_filled_orbital": {"eV": 0.06, "percent_on_the_guest": 0}, "lowest_empty_orbital": {"percent_on_the_guest": 7}}, "-1": {"is_settled": false, "nearest_atoms_Å": {"O": [1.67, 1.75, 1.83, 1.92, 1.94, 2.05]}, "guest_off_its_site_Å": 0.1, "largest_move_of_a_host_atom_Å": 0.19, "the_cell's_moment_μB": 3, "moment_on_the_guest_μB": 2.01, "highest_filled_orbital": {"eV": 0.18, "percent_on_the_guest": 2}, "lowest_empty_orbital": {"eV": 1.45, "percent_on_the_guest": 62}}, "-3": {"is_settled": false, "nearest_atoms_Å": {"O": [1.85, 1.91, 1.93, 2.02, 2.04, 2.28]}, "guest_off_its_site_Å": 0.04, "largest_move_of_a_host_atom_Å": 0.15, "the_cell's_moment_μB": 5, "moment_on_the_guest_μB": 4.07, "highest_filled_orbital": {"eV": 0.38, "percent_on_the_guest": 34}, "lowest_empty_orbital": {"eV": 2.23, "percent_on_the_guest": 3}}, "-5": {"is_settled": false, "nearest_atoms_Å": {"O": [1.86, 1.87, 1.87, 1.87, 1.89, 2.0]}, "guest_off_its_site_Å": 0.18, "largest_move_of_a_host_atom_Å": 0.31, "the_cell's_moment_μB": 1, "moment_on_the_guest_μB": -0.01, "highest_filled_orbital": {"eV": 1.68, "percent_on_the_guest": 2}, "lowest_empty_orbital": {"eV": 1.97, "percent_on_the_guest": 0}}}}, "HSE06": {"moments_and_shares": "Hirshfeld's and Voronoi's, in our DFT code", "nearest_atoms_of_the_replaced_atom_Å": {"O": [1.74, 1.8, 1.81, 1.98, 2.01]}, "by_charge": {"+2": {"is_settled": false, "nearest_atoms_Å": {"O": [1.67, 1.75, 1.76, 1.92, 2.41]}, "guest_off_its_site_Å": 0.91, "largest_move_of_a_host_atom_Å": 1.07, "the_cell's_moment_μB": 2, "moment_on_the_guest_μB": 3.21, "highest_filled_orbital": {"eV": 0.07, "percent_on_the_guest": 0}, "lowest_empty_orbital": {"eV": 2.5, "percent_on_the_guest": 38}}, "+1": {"is_settled": false, "nearest_atoms_Å": {"O": [1.65, 1.8, 1.89, 1.94, 2.03, 2.06]}, "guest_off_its_site_Å": 0.52, "largest_move_of_a_host_atom_Å": 1.56, "the_cell's_moment_μB": 5, "moment_on_the_guest_μB": 3.18, "highest_filled_orbital": {"eV": 0.05, "percent_on_the_guest": 13}, "lowest_empty_orbital": {"eV": 2.69, "percent_on_the_guest": 43}}, "-3": {"is_settled": false, "nearest_atoms_Å": {"O": [1.86, 1.92, 1.94, 2.01, 2.03, 2.28]}, "guest_off_its_site_Å": 0.05, "largest_move_of_a_host_atom_Å": 0.17, "the_cell's_moment_μB": 5, "moment_on_the_guest_μB": 4.21, "highest_filled_orbital": {"eV": 0.08, "percent_on_the_guest": 0}, "lowest_empty_orbital": {"eV": 3.28, "percent_on_the_guest": 0}}, "-5": {"is_settled": false, "nearest_atoms_Å": {"O": [1.84, 1.96, 1.97, 1.98, 2.0, 2.21]}, "guest_off_its_site_Å": 0.11, "largest_move_of_a_host_atom_Å": 0.19, "the_cell's_moment_μB": 5, "moment_on_the_guest_μB": 4.19, "highest_filled_orbital": {"eV": 2.52, "percent_on_the_guest": 0}, "lowest_empty_orbital": {"eV": 3.3, "percent_on_the_guest": 19}}}}, "DD-RSH-CAM": {"moments_and_shares": "Hirshfeld's and Voronoi's, in our DFT code", "nearest_atoms_of_the_replaced_atom_Å": {"O": [1.73, 1.79, 1.8, 1.97, 1.99]}, "by_charge": {"+2": {"is_settled": false, "nearest_atoms_Å": {"O": [1.79, 1.8, 1.89, 1.96, 2.29]}, "guest_off_its_site_Å": 0.88, "largest_move_of_a_host_atom_Å": 1.3, "the_cell's_moment_μB": 2, "moment_on_the_guest_μB": 4.34, "highest_filled_orbital": {"eV": 0.05, "percent_on_the_guest": 0}, "lowest_empty_orbital": {"eV": 3.7, "percent_on_the_guest": 2}}, "+1": {"is_settled": false, "nearest_atoms_Å": {"O": [1.84, 1.86, 1.92, 1.99, 2.01, 2.09]}, "guest_off_its_site_Å": 0.54, "largest_move_of_a_host_atom_Å": 1.56, "the_cell's_moment_μB": 7, "moment_on_the_guest_μB": 4.38, "highest_filled_orbital": {"eV": -0.03, "percent_on_the_guest": 0}, "lowest_empty_orbital": {"eV": 3.96, "percent_on_the_guest": 8}}, "-2": {"is_settled": false, "nearest_atoms_Å": {"O": [1.93, 1.95, 1.96, 1.98, 1.99, 2.01]}, "guest_off_its_site_Å": 0.23, "largest_move_of_a_host_atom_Å": 0.13, "the_cell's_moment_μB": 6, "moment_on_the_guest_μB": 4.45, "highest_filled_orbital": {"eV": 0.14, "percent_on_the_guest": 0}, "lowest_empty_orbital": {"eV": 3.98, "percent_on_the_guest": 1}}, "-3": {"is_settled": false, "nearest_atoms_Å": {"O": [1.9, 1.93, 1.95, 1.97, 1.98, 2.22]}, "guest_off_its_site_Å": 0.08, "largest_move_of_a_host_atom_Å": 0.19, "the_cell's_moment_μB": 5, "moment_on_the_guest_μB": 4.43, "highest_filled_orbital": {"eV": 0.05, "percent_on_the_guest": 0}, "lowest_empty_orbital": {"eV": 3.99, "percent_on_the_guest": 0}}, "-5": {"is_settled": false, "nearest_atoms_Å": {"O": [1.86, 1.95, 1.96, 1.96, 1.98, 2.17]}, "guest_off_its_site_Å": 0.12, "largest_move_of_a_host_atom_Å": 0.19, "the_cell's_moment_μB": 5, "moment_on_the_guest_μB": 4.41, "highest_filled_orbital": {"eV": 2.74, "percent_on_the_guest": 0}, "lowest_empty_orbital": {"eV": 4.14, "percent_on_the_guest": 5}}}}}, "structure": {"host": {"relaxed_in": "r²SCAN", "relaxed_by": "our DFT code", "cell": {"a": 5.285, "b": 5.195, "c": 7.74, "beta": 91.36}, "sites": [["W", "4e", 0.2458, 0.2352, 0.2141], ["O", "4e", 0.0393, 0.5369, 0.2825], ["O", "4e", 0.2482, 0.1853, 0.494], ["O", "4e", 0.469, 0.5314, 0.7175]], "starting_structure": "a calculated one from the Materials Project"}, "defect_in_r²SCAN": {"supercell_vectors_Å": [[0.0, -10.39, 0.0], [10.571, 0.0, 0.012], [5.093, -5.195, 7.743]], "the_16_nearest_atoms_from_the_guest_by_charge_Å": {"+2, not settled": [["O", -1.34, -0.91, -0.41], ["O", -0.79, 1.57, -0.09], ["O", 0.12, -0.52, 1.68], ["O", 1.17, -1.33, -0.86], ["O", 1.66, 1.06, 0.17], ["O", 0.93, -0.42, -1.72], ["W", 0.3, -0.04, 3.45], ["W", -2.4, 2.5, -0.08], ["W", 2.71, 2.48, -0.02], ["W", -2.52, -2.68, -0.03], ["O", -3.53, 1.09, -0.1], ["O", -0.87, -3.61, -0.17], ["O", -1.39, 1.01, 3.33], ["O", -2.47, -2.35, 1.69], ["O", 1.28, 1.44, 3.29], ["O", -2.25, 2.2, -2.23]], "-1, not settled": [["O", 0.07, 0.31, -1.64], ["O", -1.42, -1.03, -0.01], ["O", 1.19, -1.39, 0.01], ["O", -1.1, 1.53, 0.37], ["O", 1.49, 1.18, 0.38], ["O", -0.01, -0.2, 2.04], ["W", -2.56, -2.56, 0.44], ["W", 2.59, -2.54, 0.43], ["W", -2.58, 2.58, 0.45], ["W", 2.64, 2.54, 0.45], ["W", -0.05, 0.14, 3.75], ["O", -1.06, -3.62, 0.44], ["O", -0.97, -1.46, -3.47], ["W", 0.14, 0.12, -3.89], ["O", -2.62, 2.39, -1.71], ["O", 1.63, -1.06, -3.44]], "-3, not settled": [["O", 0.06, 0.39, -1.81], ["O", -1.6, -1.05, 0.06], ["O", 1.18, -1.53, 0.03], ["O", -1.09, 1.62, 0.54], ["O", 1.6, 1.15, 0.54], ["O", 0.01, -0.3, 2.26], ["W", -2.5, -2.54, 0.57], ["W", 2.58, -2.52, 0.57], ["W", 0.14, 0.18, -3.68], ["W", -2.58, 2.59, 0.58], ["W", 2.69, 2.54, 0.59], ["O", -0.97, -1.48, -3.36], ["O", -2.54, 2.34, -1.6], ["O", -1.03, -3.64, 0.59], ["O", 1.67, -1.06, -3.33], ["O", 3.78, -1.01, 0.09]], "-5, not settled": [["O", 1.18, -1.44, 0.0], ["O", 1.45, 1.16, 0.22], ["O", -1.2, 1.43, 0.21], ["O", -1.45, -1.19, -0.02], ["O", 0.03, 0.13, -1.88], ["O", -0.04, -0.17, 1.99], ["W", 2.55, -2.54, 0.37], ["W", -2.57, -2.53, 0.35], ["W", 2.59, 2.52, 0.38], ["W", -2.59, 2.54, 0.36], ["W", 0.05, 0.0, -3.72], ["W", -0.13, -0.01, 3.74], ["O", 1.16, 3.75, -0.18], ["O", 3.8, -1.11, -0.14], ["O", -1.16, -3.78, 0.42], ["O", -2.72, 2.34, -1.78]]}}}, "notes": {"on all the methods": ["Charges from +2 to −5 were calculated, in a supercell of 64 atoms whose images lie 10.4 Å apart. There, at one mean-value k-point, away from Γ, VASP relaxed 95 defect structures with PBEsol, and then, with r²SCAN, the best at each charge that the defect held. A relaxation stops, often at its first step in the second functional, once it is predicted to gain under 4 meV more in the first or 8 meV in the second (16 after its first step), and that gain is counted. One that runs out of steps may have up to 50 meV left. The size correction (after Kumagai and Oba) uses a static permittivity of 10 to 61 by axis.", "Only the nearest neighbours are listed, so longer bonds may be left out.", "Every value leaves out spin–orbit coupling, which in r²SCAN narrows the host's gap by 0.05 eV (2%).", "The host was relaxed with its symmetry kept. On a coarser k-mesh that both codes took, VASP's gap with the supercell's PAW files differs from our DFT code's in HSE06 by −0.182 eV (−5.9%), and in DD-RSH-CAM by −0.275 eV (−7.0%). The conduction-band bottom is set by our DFT code's gap, so depths below it from VASP's cells would change by as much against VASP's own.", "DD-RSH-CAM's share of exact exchange comes from the electronic permittivity in r²SCAN, and wasn't made self-consistent. Fitted to the screening in the random-phase approximation on r²SCAN's bands, its inverse range is 1.33 Å⁻¹.", "The search can miss a lower structure. In the quickest 59 settled defects of a random sample, twelve further random starting structures at each charge that they held lowered the least energy at some Fermi level by over 0.1 eV in 8, in r²SCAN's first supercell, and by up to 1.3 eV (26% of that gap). This record's search had no such random structures.", "To scale any error here, 0.1 eV is 3.2% of this crystal's gap in HSE06. The tests and other runs of ours that the methods' notes cite mostly used earlier builds of the programs."], "on r²SCAN": ["At a charge of −5, HSE06's search found another spin lower, by up to 1.31 eV. That may not have been run or counted in r²SCAN, so its energy there may be too high, and a level wrong or missing.", "The band edges are HSE06's, by our DFT code, 3.1 eV apart, with the top placed by VASP. Aligned by the mean electrostatic potential, HSE06's valence-band top lies 0.67 eV below r²SCAN's, and its conduction-band bottom 0.33 eV above r²SCAN's, whose gap is 2.10 eV with the supercell's settings. Unless it is said below, a deep level stays put while those edges move, so its depth changes by that edge's shift.", "The defect's levels aren't settled, since at a charge of −4 a run didn't finish or didn't settle.", "The study goes on without counting those runs of the defect, so none of the numbers below is settled. That leaves no calculated state at a charge of −4, though one there may be stable. It may lie far lower, so any formation energy below may be far too high, and any charge beyond those that were calculated is a guess. As the Fermi level rises through the gap, the defect's charge goes from +2 to −1, then −3, then −5. (+2/−1) lies 1.36 eV above the valence-band top and 1.75 eV below the conduction-band bottom. It takes more than one electron at once (negative U), and there the charge +1 lies 0.01 eV higher and 0 lies 0.28 eV higher. (−1/−3) lies 1.65 eV above the valence-band top and 1.46 eV below the conduction-band bottom. It takes more than one electron at once, but there the charge −2 lies 0.05 eV higher, so near that a negative U isn't shown. (−3/−5) isn't settled: at a charge of −4, a state that holds its hole may be missing. Whatever that state's energy, the charges −3 and −5 cross 3.10 eV above the valence-band top and 0.00 eV below the conduction-band bottom. The charge of −3 may not be stable at all, since the state at a charge of −4 may lie lower.", "At a charge of −3, with five unpaired electrons and 83% of the atoms' spin on one Fe, it has 5 O at 1.85 to 2.04 Å, where W had 5 O at 1.75 to 2.00 Å. At a charge of −5, with one unpaired electron and 83% of the atoms' spin on eight W, it has 6 O at 1.86 to 2.00 Å, where W had 6 O at 1.75 to 2.18 Å. At a charge of −1, with three unpaired electrons and 69% of the atoms' spin on one Fe, it has 5 O at 1.67 to 1.94 Å, where W had 5 O at 1.75 to 2.00 Å. At a charge of +2, with two unpaired electrons and 56% of the atoms' spin on one Fe, it has 6 O at 1.67 to 2.00 Å, where W had 5 O at 1.75 to 2.00 Å, and lies 0.6 Å off the site, and one O atom has moved 1.1 Å off its site, and two O have formed a bond of 1.28 Å.", "Where the energy is below zero, the defect would form until it had moved the Fermi level.", "At a charge of −3 the defect can capture a hole from the valence-band top, which frees 1.60 eV. Its luminescence isn't settled, since its levels aren't, so these numbers are only for information. The atoms then move, by 3.1 amu^½ Å in mass-weighted distance, and give 0.72 eV to phonons, so the emission peaks at 0.88 eV. Of that relaxation, 0.07 eV is the correction for the cell's size, mostly for the ions' polarisation beyond it. The motion and its forces are only those within the cell. By the forces that set off that motion, the phonons' mean energy is 54 meV, and so the Huang–Rhys factor is 14. That makes the band 0.46 eV wide at half its height in the cold, and 0.53 eV at 300 K. The two states' parabolas cross 0.26 eV up, which is the classical barrier to capture without light. Any error in HSE06's gap passes into these energies. This capture is at the level (−2/−3), 1.60 eV above the valence-band top and 1.50 eV below the conduction-band bottom. That isn't among the levels above, since the state at a charge of −2 misses being stable by 0.05 eV where it comes nearest. In that state, with four unpaired electrons and 81% of the atoms' spin on one Fe, it has 6 O at 1.69 to 2.05 Å, where W had 6 O at 1.75 to 2.18 Å.", "Where Fe has a partly filled d or f shell, its levels are less sure, since r²SCAN misplaces such a shell. At a charge of −5 the correction for the cell's size is 0.2 eV. It takes the charge as a point, and hasn't been tested here at so high a charge, so what rests on that state is less sure than usual. The search stops at a charge of −5, though the defect may have room for more electrons. So a level may be missing, and the formation energy too high where the Fermi level is high.", "These further numbers aren't settled. A state at a charge of −4 isn't counted, since the run of another spin didn't settle. If it is counted, then by r²SCAN's own states, at +2, +1, 0, −1, −2, −3, −4 and −5, the metastable (−4/−5) lies 0.61 eV below the conduction-band bottom, and the uncounted state at a charge of −4 misses being stable by 0.61 eV.", "The chemical potentials rest on energies at 0 K in r²SCAN, by our DFT code, of the elements, the host and any competing phases, each relaxed within its symmetry and searched for lower magnetic states in small cells. Those phases were picked from lists of known and predicted crystals by earlier calculations and learned potentials' estimates, so one may have been missed. Unmeasured cells that seem to be only the host with a little of the guest weren't counted."], "on HSE06": ["The defect's levels aren't settled, since at a charge of −4 a run didn't finish or didn't settle. The study goes on without counting those runs of the defect, so none of the numbers below is settled. That leaves no calculated state at a charge of −4, though one there may be stable. It may lie far lower, so any formation energy below may be far too high, and any charge beyond those that were calculated is a guess.", "Our DFT code then relaxed the perfect cell and 14 of the defect's structures in HSE06, on the same lattice. The perfect cell's atoms moved by up to 0.07 Å, which gained 0.29 eV, and the defect's structures were given the same moves beforehand. The valence-band top and the gap of 3.17 eV are HSE06's by our DFT code for the crystal's own cell, whose atoms were relaxed likewise, but on a k-mesh and with its symmetry kept. That widened the gap by 0.06 eV.", "At each structure's end our DFT code searched for a lower electronic state, with the net spin free. The atoms were held in that search, so it can miss a state that is lower only once they have moved. At a charge of −5 the state that counts is that search's, with five unpaired electrons, and lies 1.31 eV below the state with one unpaired electron from which the search began, which is part of its gain on relaxing.", "At a charge of +2 the defect was also relaxed from the structure and spin that it has in DD-RSH-CAM, which gave no clearly lower state that it holds tightly. At a charge of +1 the defect was also relaxed from the structure and spin that it has in DD-RSH-CAM, which gave no clearly lower state that it holds tightly. At a charge of −1 the defect was also relaxed from the structure and spin that it has in DD-RSH-CAM, which gave no clearly lower state that it holds tightly. At a charge of −2 the defect was also relaxed from the structure and spin that it has in DD-RSH-CAM, which gave the state that counts, whose gain on relaxing is from there.", "It takes more than one electron at once (negative U), and there the charge 0 lies 1.02 eV higher, −1 lies 0.65 eV higher and −2 lies 0.19 eV higher. (−3/−5) isn't settled: at a charge of −4, a state that holds its hole may be missing. Whatever that state's energy, the charges −3 and −5 cross 2.75 eV above the valence-band top and 0.41 eV below the conduction-band bottom. The charge of −3 may not be stable at all, since the state at a charge of −4 may lie lower.", "Counting from the valence-band top, the study from r²SCAN's energies, in HSE06's gap of 3.10 eV on r²SCAN's structure, has (+2/−1) at 1.36 eV; (−1/−3) at 1.65 eV; (−3/−5) unsettled at 3.10 eV.", "At a charge of −3, with five unpaired electrons and 84% of the atoms' spin on one Fe, it has 5 O at 1.86 to 2.03 Å, where W had 5 O at 1.74 to 1.99 Å. At a charge of −5, with five unpaired electrons and 84% of the atoms' spin on one Fe, it has 6 O at 1.84 to 2.21 Å, where W had 6 O at 1.74 to 2.18 Å. At a charge of +1, with five unpaired electrons and 63% of the atoms' spin on one Fe, it has 4 O at 1.65 to 1.94 Å, where W had 5 O at 1.74 to 1.99 Å (of which 2 O are now 2.03 to 2.06 Å away), and lies 0.5 Å off the site, and one O atom has moved 1.6 Å off its site, and two O have formed a bond of 1.29 Å. At a charge of +2, with two unpaired electrons and 55% of the atoms' spin on one Fe, it has 4 O at 1.67 to 1.92 Å, where W had 5 O at 1.74 to 1.99 Å (of which 2 O are now 2.41 to 2.47 Å away), and lies 0.9 Å off the site, and one O atom has moved 1.1 Å off its site, and two O have formed a bond of 1.20 Å.", "At a charge of −2 the defect can capture an electron from the conduction-band bottom, which frees 1.90 eV. Its luminescence isn't settled, since its levels aren't, so these numbers are only for information. The atoms then move, by 3.3 amu^½ Å in mass-weighted distance, and give 1.57 eV to phonons, so the emission peaks at 0.34 eV. Of that relaxation, 0.44 eV is the correction for the cell's size, mostly for the ions' polarisation beyond it. The motion and its forces are only those within the cell. By the forces that set off that motion, the phonons' mean energy is 54 meV, and so the Huang–Rhys factor is 29. That makes the band 0.68 eV wide at half its height in the cold, and 0.78 eV at 300 K. The two states' parabolas cross 0.02 eV up, which is the classical barrier to capture without light. Any error in HSE06's gap passes into these energies. This capture is at the level (−2/−3), 1.26 eV above the valence-band top and 1.90 eV below the conduction-band bottom. That isn't among the levels above, since the state at a charge of −2 misses being stable by 0.19 eV where it comes nearest. In that state, with six unpaired electrons and 71% of the atoms' spin on one Fe, it has 6 O at 1.93 to 2.02 Å, where W had 6 O at 1.74 to 2.18 Å.", "Where Fe has a partly filled d or f shell, its levels are less sure, since its starting structures and spins come from semilocal functionals, and a hybrid too can misplace such a shell. At a charge of −5 the correction for the cell's size is −0.4 eV. It takes the charge as a point, and hasn't been tested here at so high a charge, so what rests on that state is less sure than usual. The search stops at a charge of −5, though the defect may have room for more electrons. So a level may be missing where the Fermi level is high.", "These further numbers aren't settled. A state at a charge of −4 isn't counted, since the run of another spin didn't settle before the hybrid's own relaxation. If it is counted, then by HSE06's own states, at +2, +1, 0, −1, −2, −3, −4 and −5, (−3/−4) lies 0.48 eV below the conduction-band bottom, and (−4/−5) lies 0.34 eV below the conduction-band bottom."], "on DD-RSH-CAM": ["The defect's levels aren't settled, since at a charge of −4 a run didn't finish or didn't settle. The study goes on without counting those runs of the defect, so none of the numbers below is settled. That leaves no calculated state at a charge of −4, though one there may be stable. It may lie far lower, so any formation energy below may be far too high, and any charge beyond those that were calculated is a guess.", "Our DFT code then relaxed the perfect cell and 13 of the defect's structures in DD-RSH-CAM, on the same lattice. The perfect cell's atoms moved by up to 0.17 Å, which gained 1.23 eV, and the defect's structures were given the same moves beforehand. The valence-band top and the gap of 3.86 eV are DD-RSH-CAM's by our DFT code for the crystal's own cell, whose atoms were relaxed likewise, but on a k-mesh and with its symmetry kept. That narrowed the gap by 0.04 eV. DD-RSH-CAM's share of exact exchange falls from 100% at short range to 19% at long range, which is the inverse of the crystal's electronic permittivity, and is half way between at 0.4 Å. Where a band edge is made of d levels whose shell isn't full, DD-RSH-CAM's gap can be far too wide: by 1 to 3 eV in the monoxides from MnO to NiO (Liu et al., 2020, J. Phys.: Condens. Matter 32, 015502). In our tests it is 0.7 eV too wide in TiO₂, whose shell is empty, and in LiCoO₂, whose cobalt has no moment, it is 6.5 eV where HSE06 gives 4.2.", "At each structure's end our DFT code searched for a lower electronic state, with the net spin free. The atoms were held in that search, so it can miss a state that is lower only once they have moved. At a charge of +1 the state that counts is that search's, with seven unpaired electrons, and lies 0.04 eV below the state with five unpaired electrons from which the search began, which is part of its gain on relaxing. At a charge of 0 the state that counts is that search's, with two unpaired electrons, and lies 2.22 eV below the state with four unpaired electrons from which the search began, which is part of its gain on relaxing. At a charge of −1 the state that counts is that search's, with three unpaired electrons, and lies 2.79 eV below the state with three unpaired electrons from which the search began, which is part of its gain on relaxing. At a charge of −2 the state that counts is that search's, with six unpaired electrons, and lies 0.03 eV below the state with four unpaired electrons from which the search began, which is part of its gain on relaxing. At a charge of −5 the state that counts is that search's, with five unpaired electrons, and lies 2.81 eV below the state with one unpaired electron from which the search began, which is part of its gain on relaxing.", "At a charge of +2 the defect was also relaxed from the structure and spin that it has in HSE06, which gave no clearly lower state that it holds tightly. At a charge of +1 the defect was also relaxed from the structure and spin that it has in HSE06, which gave no clearly lower state that it holds tightly. At a charge of −2 the defect was also relaxed from the structure and spin that it has in HSE06, which gave no clearly lower state that it holds tightly.", "Whatever that state's energy, the charges −3 and −5 cross 3.16 eV above the valence-band top and 0.70 eV below the conduction-band bottom. The charge of −3 may not be stable at all, since the state at a charge of −4 may lie lower.", "Counting from the valence-band top, the study from r²SCAN's energies, in HSE06's gap of 3.1 eV, has (+2/−1) at 1.36 eV; (−1/−3) at 1.65 eV; (−3/−5) unsettled at 3.10 eV. That puts (+2/−1) 1.75 eV and (−1/−3) 1.46 eV below HSE06's conduction-band bottom.", "At a charge of −3, with five unpaired electrons and 88% of the atoms' spin on one Fe, it has 6 O at 1.90 to 2.22 Å, where W had 6 O at 1.72 to 2.17 Å. At a charge of −5, with five unpaired electrons and 88% of the atoms' spin on one Fe, it has 6 O at 1.86 to 2.17 Å, where W had 6 O at 1.72 to 2.17 Å. At a charge of −2, with six unpaired electrons and 74% of the atoms' spin on one Fe, it has 6 O at 1.93 to 2.01 Å, where W had 6 O at 1.72 to 2.17 Å. At a charge of +1, with seven unpaired electrons and 62% of the atoms' spin on one Fe, it has 6 O at 1.84 to 2.09 Å, where W had 5 O at 1.72 to 1.97 Å, and lies 0.5 Å off the site, and one O atom has moved 1.6 Å off its site, and two O have formed a bond of 1.28 Å. At a charge of +2, with two unpaired electrons and 56% of the atoms' spin on one Fe, it has 4 O at 1.79 to 1.96 Å, where W had 5 O at 1.72 to 1.97 Å (of which 2 O are now 2.29 to 2.49 Å away), and lies 0.9 Å off the site, and one O atom has moved 1.3 Å off its site, and two O have formed a bond of 1.18 Å.", "The defect's own relaxation in DD-RSH-CAM gained 2.30 eV at +2, 1.35 eV at +1, 2.95 eV at 0, 3.25 eV at −1, 1.27 eV at −2, 0.16 eV at −3 and 3.74 eV at −5.", "Its luminescence isn't settled, since its levels aren't, so these numbers are only for information. The atoms then move, by 3.3 amu^½ Å in mass-weighted distance, and give 1.41 eV to phonons, so the emission peaks at 0.75 eV. Of that relaxation, 0.04 eV is the correction for the cell's size, mostly for the ions' polarisation beyond it. The motion and its forces are only those within the cell. By the forces that set off that motion, the phonons' mean energy is 44 meV, and so the Huang–Rhys factor is 32. That makes the band 0.58 eV wide at half its height in the cold, and 0.70 eV at 300 K. The two states' parabolas cross 0.10 eV up, which is the classical barrier to capture without light. Any error in DD-RSH-CAM's gap passes into these energies.", "Where Fe has a partly filled d or f shell, its levels are less sure, since its starting structures and spins come from semilocal functionals, and a hybrid too can misplace such a shell. At a charge of −5 the correction for the cell's size is −0.6 eV. It takes the charge as a point, and hasn't been tested here at so high a charge, so what rests on that state is less sure than usual. The search stops at a charge of −5, though the defect may have room for more electrons. So a level may be missing where the Fermi level is high.", "These further numbers aren't settled. A state at a charge of −4 isn't counted, since the run of another spin didn't settle before the hybrid's own relaxation. If it is counted, then by DD-RSH-CAM's own states, at +2, +1, 0, −1, −2, −3, −4 and −5, (−3/−4) lies 0.85 eV below the conduction-band bottom, and (−4/−5) lies 0.56 eV below the conduction-band bottom."]}, "run_times": ["HSE06 single point, with a search for lower states, in our DFT code, 2 runs (64 atoms): 318 to 432 s each on 8 vCPUs (AMD EPYC).", "HSE06 relaxation, with a search for lower states, in our DFT code, 16 runs (64 atoms): 259 to 5,888 s each on 8 vCPUs (AMD EPYC, Intel Xeon).", "HSE06 band edges of the host in our DFT code (16 atoms): 20 s on 16 vCPUs (AMD EPYC).", "HSE06 relaxation of the host's own cell in our DFT code (16 atoms): 77 s on 8 vCPUs (AMD EPYC).", "HSE06 band edges of the host in our DFT code (16 atoms): 58 s on 8 vCPUs (Intel Xeon).", "DD-RSH-CAM single point, with a search for lower states, in our DFT code, 2 runs (64 atoms): 435 to 1,085 s each on 8 vCPUs (AMD EPYC).", "DD-RSH-CAM relaxation, with a search for lower states, in our DFT code, 15 runs (64 atoms): 576 to 15,519 s each on 8 vCPUs (AMD EPYC, Intel Xeon).", "DD-RSH-CAM band edges of the host in our DFT code (16 atoms): 30 s on 16 vCPUs (AMD EPYC).", "DD-RSH-CAM relaxation of the host's own cell in our DFT code (16 atoms): 395 s on 8 vCPUs (Intel Xeon).", "DD-RSH-CAM band edges of the host in our DFT code (16 atoms): 154 s on 8 vCPUs (Intel Xeon)."]}